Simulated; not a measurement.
{"formula": "RhPt4Cu3", "space_group": "I4/mmm", "property": "plasma frequency and Fermi velocity", "method": {"name": "r²SCAN", "program": "The DFT code and BoltzTraP2 26.3.1", "known_error": "In our tests on 28 metals, its plasma frequencies missed the measured ones by 13% in the median and were mostly too high, most of all in the magnets Fe and FeSn, at 1.7 and 2.6 times the measured."}, "notes": ["BoltzTraP2 interpolated the bands from 1066 irreducible k-points. The sums over the Fermi surface are at 300 K, without spin–orbit coupling. The plasma frequency is Drude's, unscreened. All electrons are taken to have one mean free path λ, which isn't calculated. Correlations that make electrons heavier are left out."], "structure": {"cell": {"a": 3.838, "c": 14.938}, "sites": [["Rh", "2a", 0, 0, 0], ["Pt", "8g", 0, 0.5, 0.1265], ["Cu", "2b", 0, 0, 0.5], ["Cu", "4e", 0, 0, 0.25]], "relaxed_in": "r²SCAN", "starting_structure": "a calculated one from the Alexandria database"}, "values": {"plasma_frequency_eV": 4.52, "rms_fermi_velocity_1e5_m_per_s": 4.4, "resistivity_times_mean_free_path_1e-16_ohm_m2": 12.7, "lowest_plasma_frequency_eV": 3.46, "highest_plasma_frequency_eV": 4.97, "resistivity_times_mean_free_path_along_best_axis_1e-16_ohm_m2": 11.1, "resistivity_times_mean_free_path_along_worst_axis_1e-16_ohm_m2": 17.6}, "ground_state": {"method": "r²SCAN", "program": "dft", "energy_above_hull_meV_per_atom": 20, "magnetic_order": "none"}, "notes_on_the_results": {"notes": ["The plasma frequency is 4.97 eV in the ab plane and 3.46 along c, with a root mean square of 4.52. On their own k-mesh, these sums have 0.56 states per eV and atom at the Fermi level.", "The resistivity times λ is 11.1 × 10⁻¹⁶ Ω m² in the ab plane and 17.6 along c, with a harmonic mean of 12.7."]}, "run_times": {"this_property": ["r²SCAN single point with band energies, 2 runs (8 atoms, 400 k-points): 13 s (bands at 87 k-points) and 18 s (bands at 161 k-points) on 4 vCPUs (AMD EPYC).", "r²SCAN single point with band energies, 6 runs (8 atoms, 400 k-points): from 10 s (bands at 533 k-points) to 14 s (bands at 525 k-points) on 16 vCPUs (AMD EPYC), summing to 72 s.", "BoltzTraP2, band interpolation and Boltzmann transport, 4 runs (8 atoms, 9 bands): from 5 s (87 irreducible k-points) to 15 s (1,066 irreducible k-points) on 4 vCPUs (AMD EPYC), summing to 34 s.", "Together these used 24 vCPU-minutes."]}}